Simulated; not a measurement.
{"formula": "BaV(PO4)2", "space_group": "C2/m", "property": "effective masses", "method": {"name": "r²SCAN+U without spin–orbit coupling or phonons, as the bare bands' conductivity masses, averaged over each edge's carriers at 300 K", "program": "The DFT code and BoltzTraP2 26.3.1"}, "notes": ["A carrier's mass is the harmonic mean over directions.", "The distance to the next band is the least at one k-point, among the states within 0.1 eV of the edge.", "The masses are averaged over magnetic domains.", "The moments are held in their order, which a real crystal may have lost at 300 K. Another order, even of nearly the same energy, can halve or double a heavy mass.", "Values are capped at 50 mₑ. A heavier mass is only rough, and the interpolation's noise can make it far too light.", "These masses can depend strongly on the U, and with the same U two codes differed by a quarter in one of our tests. Real carriers in such a crystal may hop as small polarons, which are left out.", "The remaining notes are on the crystal's structure and ground state.", "r²SCAN+U can choose the wrong magnetic order, or give one to a crystal that really has none.", "A U can give moments to a compound with one d electron that really has none, as it does the metal SrVO₃, and VO₂, whose ions really pair."], "caution": "Some of these results are doubtful; see the notes after them.", "structure": {"cell": {"a": 8.104, "b": 5.202, "c": 7.749, "beta": 95.49}, "sites": [["Ba", "2a", 0, 0, 0], ["V", "2c", 0, 0, 0.5], ["P", "4i", 0.3699, 0, 0.7046], ["O", "4i", 0.2246, 0, 0.5596], ["O", "4i", 0.3151, 0, 0.8858], ["O", "8j", 0.0254, 0.257, 0.3192]], "relaxed_in": "r²SCAN+U (U = 1 eV on V)", "starting_structure": "a calculated one, made by putting other elements into a structure from the Materials Project or the Crystallography Open Database and relaxing it with the learned potential PET-OMat"}, "values": {"electron_mass_mₑ": 5.3, "electron_masses_by_direction_mₑ": {"along a": 2.5, "along b": 6.1, "normal to the ab plane": "over 50"}, "electron_density_of_states_mass_mₑ": 9.5, "effective_density_of_conduction_states_at_300_K_per_cm3": 7.3e+20, "distance_to_the_next_conduction_band_of_its_spin_eV": 0.1, "hole_mass_mₑ": 9.0, "hole_masses_by_direction_mₑ": {"along b": 3.4, "at 25° from a": 48, "at 25° from the normal to the ab plane": "over 50"}, "hole_density_of_states_mass_mₑ": 13, "effective_density_of_valence_states_at_300_K_per_cm3": 1.1e+21, "distance_to_the_next_valence_band_of_its_spin_eV": 0.69}, "ground_state": {"method": "r²SCAN+U", "program": "dft", "energy_above_hull_meV_per_atom": 0, "magnetic_order": "antiferromagnetic"}, "notes_on_the_results": {"notes": ["Electrons: 2.49 mₑ along a, 6.10 along b and over 750 normal to the ab plane, with a harmonic mean of 5.29. Their density-of-states mass, with all bands and valleys, is 9.47 mₑ. At the edge's own wavevector, the next band of its spin lies 0.25 eV higher. Among the states within 0.1 eV of the edge, that vertical distance falls to about 0.10 eV.", "Holes: 3.36 mₑ along b, 48.5 at 25° from a and 71 at 25° from the normal to the ab plane, with a harmonic mean of 9.03. Their density-of-states mass, with all bands and valleys, is 12.8 mₑ. At the edge's own wavevector, the next band of its spin lies 1.11 eV lower. Among the states within 0.1 eV of the edge, that vertical distance falls to about 0.69 eV.", "The gap of these bands, 1.43 eV, is well under HSE06's, 3.08, but HSE06 can overstate the gaps of such compounds, so either may be the nearer.", "The magnetic cell is twice as large as the crystal's primitive cell. That folds the bands, so the next band can be the same one, brought from another wavevector."], "on_the_method": {"known_error": "We have no test on magnets or on bands as narrow as its electrons' and holes', whose masses depend strongly on the functional and the U, and whose real carriers often hop as small polarons."}}, "run_times": {"this_property": ["r²SCAN+U single point with band energies, 5 runs (24 atoms, 128 k-points, spin-polarised): from 18 s (bands at 1 k-point) to 63 s (bands at 320 k-points) on 16 vCPUs (AMD EPYC), summing to 3.7 min.", "BoltzTraP2, band interpolation and Boltzmann transport (24 atoms, 6 bands, 368 irreducible k-points): 4 s on 4 vCPUs (Intel Xeon).", "Together these used 60 vCPU-minutes."]}}